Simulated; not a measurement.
{"formula": "Li2BeGeO4", "space_group": "I-4", "property": "refractive index and optical absorption", "method": {"name": "r²SCAN by independent particles, moved to HSE06's gap, without excitons, local fields, phonons or spin–orbit coupling", "program": "dft", "known_error": "In our tests on 54 crystals with direct gaps over 1.2 eV, it missed the refractive index measured below the gap by 3% on average, while Abbe numbers were about a quarter too high, and absorption near the edge was often only half the measured."}, "notes": ["The onsets share the error of HSE06's gap. In our tests on 19 crystals other than halides to which it gave over 6 eV, HSE06 missed the measured gap, mostly an edge of absorption, by 0.65 eV on average, and was usually too narrow.", "The remaining notes are on the crystal's structure and ground state.", "The gap in r²SCAN is typically 20 to 30% too narrow, by our tests."], "caution": "The crystal's structure or ground state is in some doubt; see the notes after the results.", "structure": {"cell": {"a": 4.371, "c": 7.792}, "sites": [["Li", "2a", 0, 0, 0], ["Li", "2c", 0, 0.5, 0.25], ["Be", "2b", 0, 0, 0.5], ["Ge", "2d", 0, 0.5, 0.75], ["O", "8g", 0.2003, 0.2392, 0.6197]], "relaxed_in": "r²SCAN", "starting_structure": "a guess, made by putting other elements into a structure that a learned potential had relaxed, and scaling its cell"}, "values": {"refractive_index_at_long_wavelengths": 1.68, "electronic_permittivity": 2.83, "refractive_index_at_589_nm": 1.7, "refractive_index_at_589_nm_by_polarisation": {"across c": 1.69, "along c": 1.71}, "birefringence_at_long_wavelengths": 0.017, "birefringence_at_589_nm": 0.018, "abbe_number": 62, "onset_of_direct_absorption_at_1_per_μm_eV": 6.56, "onset_above_band_gap_eV": 0.03, "onset_of_direct_absorption_at_10_per_μm_eV": 6.95, "direct_absorption_at_589_nm_per_μm": 0, "efficiency_of_an_ideal_solar_cell_0.5_μm_thick_by_direct_absorption_percent": 0.0}, "ground_state": {"method": "r²SCAN", "program": "dft", "energy_above_hull_meV_per_atom": 18, "magnetic_order": "none"}, "notes_on_the_results": {"notes": ["Every transition is moved up by 1.14 eV, which makes the least direct gap 6.53 eV, as in HSE06. That is also its band gap.", "The transition across r²SCAN's least direct gap, at Γ, is allowed: its Kane energy 2|p|²/m is 3.21 eV, as a mean over polarisations (0.00 across c and 9.6 along c).", "Some polarisation reaches 1 per μm at 6.53 eV, and at 6.68 eV all of them do, a spread of 0.15 eV. By axis, it is first reached at 6.68 eV across c and 6.53 eV along c.", "Up to 14 eV, the mean ε₂, smoothed by 0.1 eV, has peaks of 2.7 at 8.8 eV and 3.7 at 11.7 eV.", "The remaining notes are on the crystal's structure and ground state.", "The crystal lies 18 meV per atom above another structure of this formula, one from our own calculations in space group Pc."]}, "run_times": {"this_property": ["HSE06 single point with band energies (8 atoms, 75 k-points, bands at 5 k-points): 14 s on 16 vCPUs (Intel Xeon).", "r²SCAN single point with independent-particle optics (8 atoms, 245 k-points, 43 bands, k·p interpolation between the k-points): 15 s on 4 vCPUs (Intel Xeon).", "r²SCAN single point with independent-particle optics (8 atoms, 245 k-points, 1 k-point for the optics, 14 empty bands): 8 s on 4 vCPUs (Intel Xeon).", "Together these used 5.3 vCPU-minutes."]}}